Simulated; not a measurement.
{"formula": "NiPd3Sb2", "space_group": "Cmc2_1", "property": "plasma frequency and Fermi velocity", "method": {"name": "r²SCAN", "program": "The DFT code and BoltzTraP2 26.3.1", "known_error": "In our tests on 28 metals, its plasma frequencies missed the measured ones by 13% in the median and were mostly too high, most of all in the magnets Fe and FeSn, at 1.7 and 2.6 times the measured."}, "notes": ["BoltzTraP2 interpolated the bands from 465 irreducible k-points. The sums over the Fermi surface are at 300 K, without spin–orbit coupling. The plasma frequency is Drude's, unscreened. All electrons are taken to have one mean free path λ, which isn't calculated. Correlations that make electrons heavier are left out."], "structure": {"cell": {"a": 3.538, "b": 17.049, "c": 6.697}, "sites": [["Ni", "4a", 0, 0.1744, 0], ["Pd", "4a", 0, 0.088, 0.3776], ["Pd", "4a", 0, 0.3246, 0.1575], ["Pd", "4a", 0, 0.4537, 0.5589], ["Sb", "4a", 0, 0.0596, 0.7583], ["Sb", "4a", 0, 0.2945, 0.7586]], "relaxed_in": "r²SCAN", "starting_structure": "a calculated one, made by putting other elements into a structure from the Materials Project or the Crystallography Open Database and relaxing it with the learned potential PET-OMat"}, "values": {"plasma_frequency_eV": 3.23, "rms_fermi_velocity_1e5_m_per_s": 5.05, "resistivity_times_mean_free_path_1e-16_ohm_m2": 25.2, "lowest_plasma_frequency_eV": 3.14, "highest_plasma_frequency_eV": 3.4, "resistivity_times_mean_free_path_along_best_axis_1e-16_ohm_m2": 24.5, "resistivity_times_mean_free_path_along_worst_axis_1e-16_ohm_m2": 25.6}, "ground_state": {"method": "r²SCAN", "program": "dft", "energy_above_hull_meV_per_atom": 30, "magnetic_order": "none"}, "notes_on_the_results": {"notes": ["The plasma frequency is 3.40 eV along a, 3.16 along b and 3.14 along c, with a root mean square of 3.23. On their own k-mesh, these sums have 0.26 states per eV and atom at the Fermi level.", "The resistivity times λ is 24.5 × 10⁻¹⁶ Ω m² along a, 25.5 along c and 25.6 along b, with a harmonic mean of 25.2."]}, "run_times": {"this_property": ["r²SCAN single point with band energies, 5 runs (12 atoms, 240 k-points): from 16 s (bands at 80 k-points) to 39 s (bands at 320 k-points) on 16 vCPUs (AMD EPYC), summing to 2.6 min.", "BoltzTraP2, band interpolation and Boltzmann transport, 3 runs (12 atoms, 6 bands): from 4 s (80 irreducible k-points) to 7 s (465 irreducible k-points) on 4 vCPUs (Intel Xeon), summing to 15 s.", "Together these used 42 vCPU-minutes."]}}